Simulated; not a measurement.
{"formula": "Y12MgCo5", "space_group": "Immm", "property": "altermagnetism and spin splitting", "method": {"name": "r²SCAN", "program": "dft", "known_error": "Its classing of a given order agreed with a second analysis for all 137 antiferromagnets in our tests, so it is as sure as the calculated order and structure."}, "notes": ["The remaining notes are on the crystal's structure and ground state.", "r²SCAN puts the magnetic metals Cr, Fe and Co too low in energy beside many of their compounds, so one that has been made can seem unstable, most of all where that element is among its competing phases.", "r²SCAN can give a metal moments that are too large, or that the real one lacks, and can choose the wrong order."], "structure": {"cell": {"a": 9.506, "b": 9.584, "c": 9.994}, "sites": [["Y", "8l", 0, 0.1964, 0.2894], ["Y", "8m", 0.3041, 0, 0.1841], ["Y", "8n", 0.2115, 0.3182, 0], ["Mg", "2a", 0, 0, 0], ["Co", "2c", 0.5, 0.5, 0], ["Co", "4h", 0, 0.3823, 0.5], ["Co", "4j", 0.5, 0, 0.3919]], "relaxed_in": "r²SCAN", "starting_structure": "a calculated one from the Alexandria database"}, "values": {"is_altermagnet": false, "largest_spin_moment_within_a_sphere_μB": 1.5}, "ground_state": {"method": "r²SCAN", "program": "dft", "energy_above_hull_meV_per_atom": 7, "magnetic_order": "antiferromagnetic"}, "notes_on_the_results": {"notes": ["In the calculated order, spins are parallel out to 4.08 Å, and opposed in all of the Co1–Co3 pairs at 4.87 Å and in none of the Co1–Co2 pairs at 5.92 Å. An element's sites are numbered as they come in the structure. The real crystal's pattern can be another.", "It isn't an altermagnet, since a translation takes one spin's atoms to the other's, which makes the two spins' bands the same at every k-point. None of the orders that were searched is one."]}}